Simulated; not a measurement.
{"formula": "Li3MnO4", "space_group": "Pmn2_1", "property": "Bader charges", "method": {"name": "r²SCAN+U (U = 1.7 eV on Mn), with Bader's analysis of the density", "program": "our DFT code", "known_error": "In our tests on over 100 crystals, our DFT code's and VASP's mean charges of an element differed by 0.01 e in the median, and by about 0.3 e at most, in perchlorates, where our DFT code's match a calculation with all the electrons."}, "notes": ["A Bader charge is not an oxidation state: in a salt it's usually smaller, and in an alloy it also counts how the atoms share the space.", "Our own script averages the atoms' charges, and gives any maximum of the density on a bond between two like atoms of a non-metal or metalloid to those atoms.", "The remaining notes are on the crystal's structure and ground state.", "In our tests on oxides, the gap in r²SCAN with a U missed measured ones by 0.5 eV on average, and was about as often too wide as too narrow.", "r²SCAN+U can choose the wrong magnetic order, or give one to a crystal that really has none."], "caution": "The crystal's structure or ground state is in some doubt; see the notes after the results.", "values": {"mean_charges_e": {"Li": 0.9, "Mn": 1.99, "O": -1.17}, "mean_basin_volumes_Å3": {"Li": 3.0, "Mn": 7.5, "O": 16.5}}, "structure": {"cell": {"a": 6.254, "b": 5.373, "c": 4.915}, "sites": [["Li", "2a", 0, 0.162, 0], ["Li", "4b", 0.2476, 0.3296, 0.4992], ["Mn", "2a", 0, 0.8282, 0.4915], ["O", "2a", 0, 0.1277, 0.5982], ["O", "2a", 0, 0.8239, 0.1471], ["O", "4b", 0.223, 0.6795, 0.6006]], "relaxed_in": "r²SCAN+U (U = 1.7 eV on Mn)", "starting_structure": "a calculated one from the Materials Cloud three-dimensional crystals database, as copied in the data set Massive Atomic Diversity"}, "ground_state": {"method": "r²SCAN+U", "program": "our DFT code", "energy_above_hull_meV_per_atom": 60, "magnetic_order": "ferromagnetic", "kind_of_order_is_decided_in_this_method": false}, "notes_on_the_results": {"notes": ["The remaining notes are on the crystal's structure and ground state.", "The magnetic order is undecided, since the lowest states are too close to rank with confidence.", "The gap depends on the order: in r²SCAN+U and on the same k-points, another state, with opposed spins and no net moment, has a gap that is 0.32 eV wider."]}, "run_times": {"this_property": ["Our DFT code, r²SCAN+U single point with Bader charges (16 atoms, 240 k-points, spin-polarised): 24 s on 16 vCPUs (AMD EPYC)."]}}